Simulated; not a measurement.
{"formula": "BaTa2O6", "space_group": "P-31m", "property": "point defect", "of": {"defect": "Ba vacancy"}, "method": {"name": "HSE06 supercell at one k-point, with the atoms held where r²SCAN left them after a search in PBEsol, and corrected for its size", "program": "VASP 6.6.1, with our DFT code for the band gap and the permittivities, and pydefect 0.10.1 for the correction", "known_error": "This sort of defect wasn't checked systematically, but donors' levels deeper than 0.1 eV were 0.3 eV from measured ones on average, and anion vacancies' 0.5 eV; it binds localised holes less deeply than our study in r²SCAN, by up to 2 eV in the widest gaps."}, "notes": ["Charges from +4 to −2 were calculated, in a supercell of 72 atoms whose images lie 10.7 Å apart. There, at one mean-value k-point, away from Γ, VASP relaxed 27 defect structures with PBEsol, and then, with r²SCAN, the best at each charge that the defect held. A relaxation stops, often at its first step in the second functional, once it is predicted to gain under 4 meV more in the first or 8 meV in the second, and that gain is counted. One that runs out of steps may have up to 50 meV left. The size correction (after Kumagai and Oba) uses a static permittivity of 9.5 to 18.3 by axis.", "At a charge of 0 or above, the vacancy's holes can bond the anions around it in many ways. So further starting structures brought those anions together, or moved one towards the empty site. The most promising new structures, if any, were also relaxed in r²SCAN, and count where it finds them clearly lower. A still lower one isn't ruled out.", "Only the nearest neighbours are listed, so longer bonds may be left out.", "In such a compound of Ta, HSE06's gap may be too wide as well as too narrow, and the levels' depths err with it.", "The remaining notes are on the crystal's structure and ground state.", "In a wide-gap oxide of Ti, V, Nb, Ta, Mo or W, the gap in r²SCAN is typically 0 to 15% below the measured edge of absorption, by our tests."], "caution": "Some of these results are doubtful; see the notes after them.", "structure": {"cell": {"a": 5.351, "c": 5.679}, "sites": [["Ba", "1a", 0, 0, 0], ["Ta", "2d", "1/3", "2/3", 0.5], ["O", "6k", 0.3953, 0, 0.303]], "relaxed_in": "r²SCAN", "starting_structure": "a calculated one from the Alexandria database"}, "values": {"host_band_gap_eV": 5.93, "stable_charges": null, "transition_levels": [{"charges": "+3/-2", "above_valence_band_eV": null, "below_conduction_band_eV": null}]}, "ground_state": {"method": "r²SCAN", "program": "our DFT code", "energy_above_hull_meV_per_atom": 17, "magnetic_order": "none"}, "notes_on_the_results": {"notes": ["VASP then ran HSE06 on seven of the defect's structures and on the perfect cell, with the atoms held. Those are the states that were stable in r²SCAN or might become so, and the hybrid hasn't tested any other charge. The valence-band top is the perfect cell's highest level, moved by r²SCAN's step from its k-point to the true top, and the gap of 5.9 eV is HSE06's by our DFT code. These values leave out spin–orbit coupling, which narrows the ground state's gap by 0.05 eV.", "The study in r²SCAN has these doubts. The closed shell at a charge of +2 came out unstable beside a stable open one, from whose structure it wasn't started. So a lower form or spin of it may have been missed, and its energy and levels aren't settled. By this method a hole also traps itself in the perfect crystal, by 0.75 eV, so no more than the rest of its depth binds it to the defect. The hybrid ran only on its structures, so a level beside a charge of +2 isn't settled here either.", "As the Fermi level rises through the gap, the defect's charge seems to go from +3 to −2. (+3/−2) isn't settled, and came out 1.30 eV above the valence-band top and 4.63 eV below the conduction-band bottom. It takes more than one electron at once (negative U), and there the charge +2 lies 0.27 eV higher, +1 lies 0.41 eV higher, 0 lies 0.49 eV higher and −1 lies 0.40 eV higher.", "Counting from the valence-band top, the study from r²SCAN's energies, in the same gap, has (+4/+3) at 0.24 eV; (+3/−1) at 1.22 eV; (−1/−2) at 1.29 eV. That study's energy at a charge of −1 isn't plain r²SCAN's, whose self-interaction tends to spread a carrier. The trapped hole's energy is taken from its orbital, as calculated in the same structure without that carrier. Not all of that study's levels are settled.", "At a charge of −2, its 6 nearest O (at first 2.73 Å away) move about 0.1 Å outwards. At a charge of +3, with one unpaired electron and 77% of the atoms' spin on two O, one O atom nearby moves 3.8 Å, into the empty site, and then has 2 O at 1.34 to 1.38 Å.", "At a charge of +4, HSE06 leaves a force of 2.2 eV/Å, net of any in the perfect cell, on an atom of a localised state that misses being stable by 0.25 eV, so that state might gain up to some tenths of an eV by relaxing. With self-interaction taken out, the study in r²SCAN traps a hole 1.29 eV from the valence-band top, at a charge of −1. Methods can differ by half an eV or more on such a carrier, even on one structure.", "The remaining notes are on the crystal's structure and ground state.", "The crystal lies 17 meV per atom above another structure of this formula, one built by analogy with a form of BaNb₂O₆, in space group Pbam."]}, "run_times": {"this_property": ["Our DFT code, r²SCAN single point (9 atoms, 81 k-points): 4 s on 4 vCPUs (AMD EPYC 9R45).", "Our DFT code, HSE06 single point with band energies (9 atoms, 4×4×4 k-mesh, bands at 5 k-points): 67 s on 16 vCPUs (Intel Xeon).", "Our DFT code, r²SCAN single point with band energies (9 atoms, 180 k-points, bands at 4 k-points): 8 s on 4 vCPUs (Intel Xeon 6975P-C).", "Our DFT code, r²SCAN DFPT Γ-point phonons, permittivity and Born charges with their ground state (9 atoms, 81 k-points, further k-points of its own for the field's response): 13 s on 16 vCPUs (AMD EPYC).", "pydefect, finite-size charge corrections, 41 runs: 1 to 4 s each on 4 vCPUs, summing to 87 s.", "Its runs, timed or not, include those on the perfect crystal, and the semilocal search for the defect's structures."]}}